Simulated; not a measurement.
{"formula": "Ba3Fe2PdO9", "space_group": "P-3m1", "property": "Bader charges", "method": {"name": "r²SCAN+U (U = 2.5 eV on Fe), with Bader's analysis of the density", "program": "our DFT code", "known_error": "In our tests on over 100 crystals, our DFT code's and VASP's mean charges of an element differed by 0.01 e in the median, and by about 0.3 e at most, in perchlorates, where our DFT code's match a calculation with all the electrons."}, "notes": ["Sites are numbered by element in the order of the structure's list, and are given only where an element's atoms differ by 0.05 e or more.", "A Bader charge is not an oxidation state: in a salt it's usually smaller, and in an alloy it also counts how the atoms share the space.", "Our own script averages the atoms' charges, and gives any maximum of the density on a bond between two like atoms of a non-metal or metalloid to those atoms.", "Electrons between the atoms, as in an electride, count as an atom's unless the density has a maximum there.", "The remaining notes are on the crystal's structure and ground state.", "r²SCAN+U can choose the wrong magnetic order, or give one to a crystal that really has none."], "caution": "The crystal's structure or ground state is in some doubt; see the notes after the results.", "values": {"mean_charges_e": {"Ba": 1.59, "Fe": 1.92, "Pd": 1.5, "O": -1.12}, "charges_of_unlike_sites_e": {"O1": -1.16, "O2": -1.1}, "mean_basin_volumes_Å3": {"Ba": 20.2, "Fe": 7.2, "Pd": 10.7, "O": 11.7}}, "structure": {"cell": {"a": 5.641, "c": 6.934}, "sites": [["Ba", "1a", 0, 0, 0], ["Ba", "2d", "1/3", "2/3", 0.3359], ["Fe", "2d", "1/3", "2/3", 0.8381], ["Pd", "1b", 0, 0, 0.5], ["O", "3e", 0.5, 0, 0], ["O", "6i", 0.1686, 0.8314, 0.6693]], "relaxed_in": "r²SCAN+U (U = 2.5 eV on Fe)", "starting_structure": "a calculated one from the Alexandria database"}, "ground_state": {"method": "r²SCAN+U", "program": "our DFT code", "energy_above_hull_meV_per_atom": 74, "magnetic_order": "antiferromagnetic", "kind_of_order_is_decided_in_this_method": false}, "notes_on_the_results": {"notes": ["The remaining notes are on the crystal's structure and ground state.", "The magnetic order is undecided, since the lowest states are too close to rank with confidence.", "The ground state's Fermi level lies about 0.8 eV below a gap of about 0.6 eV, with 4 holes between them for every 30 atoms.", "The crystal comes out as a metal with its U, which suits insulators: a U favours moments, and an order of charges or orbitals that would open a gap can be missed."]}, "run_times": {"this_property": ["Our DFT code, r²SCAN+U single point with Bader charges (30 atoms, 243 k-points, spin-polarised): 1.8 min on 16 vCPUs (AMD EPYC)."]}}